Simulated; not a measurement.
{"formula": "NiPt6Cu5", "space_group": "P2/m", "property": "magnetic ground state among collinear orders", "method": {"name": "r²SCAN", "program": "dft", "known_error": "On metals of V to Ni other than oxides and halides in our tests, it told rightly whether a magnet has a net moment or is an antiferromagnet in 82 of 96, made strong magnets' net moments 14% too large on average, and gave moments to 13 of 22 that have no magnetic order. Its competing phases and elements may have used any of our builds. Put on one zero, their energies agreed within 0.13 meV per atom in nine of ten, but about one magnetic run in fifty ended in another state."}, "notes": ["The moments are spins alone, and a site's is that within a sphere whose radius is about 0.4 of its atom's shortest bond.", "A label such as Pt1 counts that element's sites, in the structure's order.", "The values with spin–orbit coupling rest on a further run, with no atom moved and the spins started along c. All the others leave it out.", "Moments that are too large can reverse the polarisation's sign, as they do in iron.", "In our tests r²SCAN made most magnetic metals' net moments too large, a few by over half. A weak moment can be several times too large, and even a large one may not be real."], "caution": "Some of these results are doubtful; see the notes after them.", "values": {"magnetic_order": "ferromagnetic", "kind_of_order_is_decided_in_this_method": true, "net_moment_μB_per_formula_unit": 1.98, "magnetisation_T": 0.14, "site_moments_μB": {"Ni": 1.12, "Pt1": 0.16, "Pt2": 0.12, "Cu1": 0.05, "Cu3": 0.04}, "spin_polarisation_at_fermi_level_percent": -35, "with_spin_orbit": {"sizes_of_spin_moments_μB": {"Ni": 1.09, "Pt": 0.13}, "net_spin_moment_μB_per_formula_unit": 1.92}, "without_it_on_the_same_k_points": {"sizes_of_spin_moments_μB": {"Ni": 1.13, "Pt": 0.14}, "net_spin_moment_μB_per_formula_unit": 2.06}, "list_of_orders": [{"order": "parallel spins", "energy_meV_per_magnetic_atom": 0}, {"order": "spins opposed in none of the Ni–Ni pairs at 4.49 Å, none at 5.50 Å and half at 6.54 Å", "energy_meV_per_magnetic_atom": 8.2}, {"order": "spins opposed in all of the Ni–Ni pairs at 4.49 Å, none at 5.50 Å and none at 6.54 Å", "energy_meV_per_magnetic_atom": 18.1}, {"order": "spins opposed in none of the Ni–Ni pairs at 4.49 Å, none at 5.50 Å and all at 6.54 Å", "energy_meV_per_magnetic_atom": 26}]}, "structure": {"cell": {"a": 4.491, "b": 5.5, "c": 6.544, "beta": 94.88}, "sites": [["Ni", "1a", 0, 0, 0], ["Pt", "2j", 0.5, 0.2489, 0], ["Pt", "4o", 0.16, 0.2494, 0.3301], ["Cu", "1b", 0, 0.5, 0], ["Cu", "2m", 0.3387, 0, 0.6637], ["Cu", "2n", 0.338, 0.5, 0.6643]], "relaxed_in": "r²SCAN", "starting_structure": "a calculated one from the Alexandria database"}, "ground_state": {"method": "r²SCAN", "program": "dft", "energy_above_hull_meV_per_atom": 26}, "notes_on_the_results": {"notes": ["By their coarse meshes of k-points, the list's energies can be several meV off.", "The polarisation is averaged over about 0.1 eV, and is negative since it favours the minority spin.", "This is the lowest state found from ten collinear starts. The list's distances and energies, per Ni, are from rougher runs with fewer k-points, on the structure relaxed from parallel spins. With the two compared states relaxed and with the full k-points, the best other state of short period (spins opposed in all of the pairs at 4.49 Å, none at 5.50 Å and none at 6.54 Å) lies 13.1 meV per Ni higher. An order that turns over less often, as with two layers up and two down, or unevenly, as with one spin in four, lies closer to parallel spins, at +8.7 meV per Ni with the full k-points, but isn't counted as the best other state. The list leaves out further states, from +31 up."]}}